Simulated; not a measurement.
{"formula": "Sc2Hf2C3", "space_group": "C2/m", "property": "Bader charges", "method": {"name": "r²SCAN, with Bader's analysis of the density", "program": "our DFT code", "known_error": "In our tests on over 100 crystals, our DFT code's and VASP's mean charges of an element differed by 0.01 e in the median, and by about 0.3 e at most, in perchlorates, where our DFT code's match a calculation with all the electrons."}, "notes": ["A Bader charge is not an oxidation state: in a salt it's usually smaller, and in an alloy it also counts how the atoms share the space.", "Our own script averages the atoms' charges, and gives any maximum of the density on a bond between two like atoms of a non-metal or metalloid to those atoms.", "Electrons between the atoms, as in an electride, count as an atom's unless the density has a maximum there.", "The values leave out spin–orbit coupling."], "values": {"mean_charges_e": {"Sc": 1.61, "Hf": 1.65, "C": -2.18}, "mean_basin_volumes_Å3": {"Sc": 11.2, "Hf": 15.8, "C": 16.0}}, "structure": {"cell": {"a": 10.977, "b": 3.293, "c": 5.734, "beta": 100.17}, "sites": [["Sc", "4i", 0.1364, 0, 0.3709], ["Hf", "4i", 0.373, 0, 0.1073], ["C", "2a", 0, 0, 0], ["C", "4i", 0.2473, 0, 0.7551]], "relaxed_in": "r²SCAN", "starting_structure": "a calculated one from the Alexandria database"}, "ground_state": {"method": "r²SCAN", "program": "our DFT code", "energy_above_hull_meV_per_atom": 34, "magnetic_order": "none"}, "run_times": {"this_property": ["Our DFT code, r²SCAN single point with Bader charges (7 atoms, 960 k-points): 14 s on 16 vCPUs (AMD EPYC)."]}}